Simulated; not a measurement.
{"formula": "LiScNpS4", "space_group": "Imma", "property": "effective masses", "method": {"name": "r²SCAN without spin–orbit coupling or phonons, as the bare bands' conductivity masses, averaged over each edge's carriers at 300 K", "program": "The DFT code and BoltzTraP2 26.3.1"}, "notes": ["A carrier's mass is the harmonic mean over directions.", "The distance to the next band is the least at one k-point, among the states within 0.1 eV of the edge.", "The masses are averaged over magnetic domains.", "The moments are held in their order, which a real crystal may have lost at 300 K. Another order, even of nearly the same energy, can halve or double a heavy mass.", "In reality an actinide's 5f bands are much changed by spin–orbit coupling and by correlation, which are left out, so the figures for any edge that is made of them are only a rough guide.", "The remaining notes are on the crystal's structure and ground state.", "A partly filled 5f shell has several states in r²SCAN, and a calculation can end in one that is up to 0.1 eV per atom above the lowest, with another gap and another ranking of the magnetic orders.", "The ground state's moments on neptunium are the spins alone, without the orbital moments that spin–orbit coupling brings. The real moments on neptunium, and their order, may be quite different, or they may vanish.", "r²SCAN puts the filled 5f levels of neptunium too high and the empty ones too low, so the real gap may be much wider than r²SCAN's.", "With spin–orbit coupling a gap in r²SCAN is usually too narrow, so it needn't be nearer the real one than the gap without.", "r²SCAN can choose the wrong magnetic order, or give one to a crystal that really has none."], "caution": "Some of these results are doubtful; see the notes after them.", "values": {"electron_mass_mₑ": 9.9, "electron_masses_by_direction_mₑ": {"along b": 5.5, "along c": 12, "along a": 25}, "electron_density_of_states_mass_mₑ": 12, "effective_density_of_conduction_states_at_300_K_per_cm3": 1e+21, "distance_to_the_next_conduction_band_of_its_spin_eV": 0.0, "hole_mass_mₑ": 4.5, "hole_masses_by_direction_mₑ": {"along b": 2.1, "along c": 8.2, "along a": 15}, "hole_density_of_states_mass_mₑ": 3.9, "effective_density_of_valence_states_at_300_K_per_cm3": 1.9e+20, "distance_to_the_next_valence_band_of_its_spin_eV": 0.01}, "structure": {"cell": {"a": 7.513, "b": 8.025, "c": 10.819}, "sites": [["Li", "4e", 0, 0.25, 0.6361], ["Sc", "4c", 0.25, 0.25, 0.25], ["Np", "4a", 0, 0, 0], ["S", "8h", 0, 0.026, 0.2468], ["S", "8i", 0.2412, 0.25, 0.0097]], "relaxed_in": "r²SCAN", "starting_structure": "a calculated one from the Alexandria database"}, "ground_state": {"method": "r²SCAN", "program": "dft", "energy_above_hull_meV_per_atom": 29, "magnetic_order": "antiferromagnetic"}, "notes_on_the_results": {"notes": ["The gap of these bands, 1.20 eV, is well under HSE06's, 2.52, so their edges may be other states than the real ones, or have other shapes.", "The magnetic cell is twice as large as the crystal's primitive cell. That folds the bands, so the next band can be the same one, brought from another wavevector."], "on_the_method": {"known_error": "We have no test on magnets or on bands as narrow as its electrons' and holes', whose masses depend strongly on the functional, and whose real carriers often hop as small polarons."}}, "run_times": {"this_property": ["r²SCAN single point with band energies, 5 runs (28 atoms, 64 k-points, spin-polarised): from 2.2 min (bands at 30 k-points) to 15 min (bands at 262 k-points) on 16 vCPUs, summing to 31 min.", "BoltzTraP2, band interpolation and Boltzmann transport (28 atoms, 24 bands, 476 irreducible k-points): 7 s on 4 vCPUs (Intel Xeon).", "Together these used 8.4 vCPU-hours."]}}